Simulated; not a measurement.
{"subject": "A step of wet etching: the Si–O bond of SiF–O at a bridgehead of the cage Si(OSiH₂O)₃SiH, attacked in water by HF, with 3 further water molecules", "context": "The cluster is a free molecule that stands for one site of SiO₂, with no lattice to hold it. The etchant is met in dilute HF. Clusters and etchants are crossed systematically, so this needn't be a workable etch, and one step's rate isn't a film's etch rate.", "cluster_smiles": "F[Si:1]12O[SiH2]O[SiH](O[SiH2]O1)O[SiH2][O:2]2", "etchant_smiles": "[FH:3]", "numbered_atoms": "1 is the centre, 2 leaves it, and 3 or an atom like it attacks. Protons on N, O, S and halogens are free to move, so the names are of the starting forms.", "total_charge": 0, "method": {"search": "A learned potential (OrbMol-v2), with a correction for the solvent that we fitted to DFT, searched at random for the complexes, intermediates and saddles, with protons passing directly or by way of the other molecules. It kept only paths on which the named etchant breaks the named bond, though a water may bind the centre too, and which leave the cluster's other bonds whole. So an attack by another of the molecules, on another bond or on a capping group may be faster. Most of that search ran on a quicker network that we taught to copy the potential, which then refined the lowest. All structures are closed shells, so no path by way of radicals, or of the solid's own electrons and holes, was searched.", "structures_and_vibrations": "B3LYP-D4 in PySCF, in a C-PCM continuum of water with SMD's radii (but at least 2 Å for metals), then converged the lowest candidates, followed each saddle downhill to both its ends by relaxations in short steps, and gave the vibrations, by differences of its forces. Its basis is def2-SVP on H to F, and def2-TZVP on heavier atoms without the main groups' f functions, with diffuse functions on N, chalcogens and halogens. Every structure, vibration and energy here is from DFT or beyond. ", "energies": "Final energies are single points by PySCF, in the def2-TZVPD basis with density fitting, in SMD's continuum of water at 25 °C, with SMD18's radii for Br and I and at least 2 Å for each metal. Elements past Kr have def2's scalar-relativistic core potentials, and there is no other relativity, no spin–orbit coupling and no counterpoise correction. The second continuum is C-PCM, with 1.2 times the van der Waals radii (1.32 Å for H, and at least 2.4 Å for metals) and no surface tensions. The values in a vacuum are on the same structures. There most ions with two or more negative charges don't bind their last electrons, which only the basis holds in. CCSD(T) is a composite estimate of its basis limit in a vacuum, with ωB97M-V's solvation energy added: Hartree–Fock in quadruple zeta, MP2's correlation extrapolated from triple and quadruple zeta (both by PySCF), and Psi4's DLPNO-CCSD(T) less its local MP2 in triple zeta, with its normal cut-offs, but for a tight one on pairs and looser ones on triples. The bases are jun-cc-pV(n+d)Z for H, B to F and Al to Cl, cc-pwCVnZ for the d block, and aug-cc-pwCVnZ less its highest diffuse shell for the heavier p block, with core potentials from Cu on. The d block's outer cores and the heavier p block's d shells are correlated, and other cores are frozen. On 14 small reactions of ours, the local approximation was 0.014 eV (0.6% of their mean size) from canonical CCSD(T) on average, and at most 0.04 eV (3%), and bound every complex a little too weakly.", "charges_and_bond_orders": "Charges, Wiberg's bond orders (both in intrinsic atomic orbitals) and frontier levels are ωB97M-V's in SMD. Atoms are numbered by their lines in that point's own structure, and angles are in degrees.", "free_energies": "A free energy adds to each method's energy the zero-point and thermal terms of a rigid rotor and harmonic oscillator, with Grimme's free-rotor entropy for soft modes, at 1 mol/L. Each state is the lowest arrangement that was found for it, with no symmetry number or entropy of conformers, so values are for one bond. Changes of conformer and of hydrogen bonds, the moves of protons away from an intermediate's centre or within the reactants' and products' complexes, and a metal's uptake of water are all taken to be fast.", "barriers_and_rates": "The barrier is the largest rise in free energy along the path, from the separate reactants, their complex, or any intermediate that is reached before that rise's top. B3LYP-D4, with estimated thermal terms, judges which minima off the path are so reached. But where such a minimum seemed deep enough to raise the barrier, and its way in lay within about 30 kJ/mol of that top, ωB97M-V at 25 °C settles it for all methods. Every method's barrier is along the path that is lowest by ωB97M-V, which needn't be its own lowest. Rates are Eyring's, with no tunnelling or recrossing. The continuum is that of pure water at 25 °C at every temperature, which is a rough stand-in for a hot or concentrated bath, and its own entropy is counted in the energy. Bringing molecules together costs a gas's entropy here, so a barrier from the separate reactants probably grows too fast with temperature, by roughly 15 kJ/mol in 100 K, and these rates give no reliable activation energy."}, "known_errors": "These calculations missed their check against measurements, in every method. On 31 measured rates of molecules in water, ωB97M-V's barriers are 13 kJ/mol (17%) off on average, which is over a hundredfold in rate. It orders 49 of 53 clearly different pairs of molecules' rates rightly, but its differences are about as far off as the measured ones are large. Against 19 etch rates of Si, Ge and their compounds, each taken as one site's barrier, it's 27 kJ/mol (30%) off, and orders only 16 of 21 clear pairs rightly, so it doesn't predict selectivities. Its 22 activation energies are 30 kJ/mol (51%) too low on average. No molecule tested an oxidation, fluoride's attack on Si, or any bond of Si or Ge but Si–O, and nothing tested HfO₂, ZrO₂, a low-k film or any III–V compound but AlN. For Si–O bonds, ωB97M-V's barriers are 13 kJ/mol (19%) too high on average for four methylsiloxanes with H₃O⁺ and OH⁻, but 30 (30%) too low against six etch rates of silica. In our own tests, three new searches in place of the one, with an earlier and less thorough way of following them up, moved 102 barriers by 4 kJ/mol (6%) on average, 13 of them by over 10, and by at most 26. Converging and vibrating the structures again in a triple-zeta basis on every atom moved 21 smaller cases' barriers by 1.2 kJ/mol (1.4%) on average, and by at most 4. The forces leave out the grid's response. Adding it, on a finer grid, moved 34 structures' free energies by 0.3 kJ/mol on average (0.4% of a typical barrier), and by at most 3.", "separate_reactants": {"about": "The zero of every level is the cluster alone at 1 mol/L, and the etchant together with its waters at 1 mol/L, each in the continuum.", "cluster": {"centre": "Si2", "centre's_charge": 2.01, "centre's_neighbours": [{"atoms": "Si2–O12", "group": "O(Si), which leaves", "length_ang": 1.615, "bond_order": 0.74, "charge": -1.01, "hydrogen_bonds_accepted": 0}, {"atoms": "Si2–F1", "group": "F", "length_ang": 1.591, "bond_order": 0.66, "charge": -0.57, "hydrogen_bonds_accepted": 0, "angle_from_the_leaving_atom": 108}, {"atoms": "Si2–O3", "group": "O(Si)", "length_ang": 1.615, "bond_order": 0.74, "charge": -1.01, "hydrogen_bonds_accepted": 0, "angle_from_the_leaving_atom": 111}, {"atoms": "Si2–O9", "group": "O(Si)", "length_ang": 1.615, "bond_order": 0.74, "charge": -1.01, "hydrogen_bonds_accepted": 0, "angle_from_the_leaving_atom": 111}], "highest_filled_eV": -10.83, "lowest_empty_eV": 0.785}, "etchant_with_its_waters": {"molecules": "HF + 3 H₂O", "highest_filled_eV": -11.694}}, "mechanism": "associative: the centre takes a new group, and the bond breaks afterwards", "lowest_path_found": [{"point": "the reactants' complex", "molecules": "Si₅H₇O₆F + HF + 3 H₂O", "free_energy_at_25_C_kJ_per_mol": {"ωB97M-V": 34.1, "PBE0-D3(BJ)": 36.1, "r²SCAN-D4": 35.7, "LC-ωPBE-D3(BJ)": 33.6, "ωB97M-V in C-PCM": 36.9}, "energy_without_thermal_terms_by_ωB97M-V_kJ_per_mol": -16.6, "centre": "Si2", "centre's_charge": 2.0, "centre's_neighbours": [{"atoms": "Si2–O12", "group": "O(Si), which leaves", "length_ang": 1.61, "bond_order": 0.75, "charge": -1.01, "hydrogen_bonds_accepted": 0}, {"atoms": "Si2–F1", "group": "F", "length_ang": 1.591, "bond_order": 0.66, "charge": -0.56, "hydrogen_bonds_accepted": 0, "angle_from_the_leaving_atom": 109}, {"atoms": "Si2–O3", "group": "O(Si)", "length_ang": 1.615, "bond_order": 0.74, "charge": -1.01, "hydrogen_bonds_accepted": 0, "angle_from_the_leaving_atom": 111}, {"atoms": "Si2–O9", "group": "O(Si)", "length_ang": 1.623, "bond_order": 0.73, "charge": -1.01, "hydrogen_bonds_accepted": 1, "angle_from_the_leaving_atom": 111}]}, {"point": "saddle 1", "what": "Between the two ends of its descents, Si2–F13 forms and H24 moves from F13 to O14.", "unstable_mode_per_cm": "235i", "that_mode_mostly_changes": ["F13–H24", "Si2–F13", "O14–H24"], "free_energy_at_25_C_kJ_per_mol": {"ωB97M-V": 55.7, "PBE0-D3(BJ)": 60.4, "r²SCAN-D4": 53.1, "LC-ωPBE-D3(BJ)": 57.5, "ωB97M-V in C-PCM": 63.7}, "energy_without_thermal_terms_by_ωB97M-V_kJ_per_mol": -1.3, "centre": "Si2", "centre's_charge": 1.97, "centre's_neighbours": [{"atoms": "Si2–O12", "group": "O(Si), which leaves", "length_ang": 1.627, "bond_order": 0.71, "charge": -1.01, "hydrogen_bonds_accepted": 0}, {"atoms": "Si2–F1", "group": "F", "length_ang": 1.598, "bond_order": 0.65, "charge": -0.57, "hydrogen_bonds_accepted": 0, "angle_from_the_leaving_atom": 117}, {"atoms": "Si2–O3", "group": "O(Si)", "length_ang": 1.628, "bond_order": 0.71, "charge": -1.0, "hydrogen_bonds_accepted": 0, "angle_from_the_leaving_atom": 117}, {"atoms": "Si2–O9", "group": "O(Si)", "length_ang": 1.667, "bond_order": 0.65, "charge": -1.02, "hydrogen_bonds_accepted": 0, "angle_from_the_leaving_atom": 102}, {"atoms": "Si2–F13", "group": "F", "length_ang": 2.268, "bond_order": 0.19, "charge": -0.6, "hydrogen_bonds_accepted": 1, "angle_from_the_leaving_atom": 80}], "other_changing_bonds": [{"atoms": "F13–H24", "length_ang": 1.189, "bond_order": 0.36}, {"atoms": "O14–H24", "length_ang": 1.161, "bond_order": 0.47}]}, {"point": "intermediate 1", "what": "an adduct", "molecules": "Si₅H₇O₆F₂⁻ + H₃O⁺ + 2 H₂O", "free_energy_at_25_C_kJ_per_mol": {"ωB97M-V": 36.3, "PBE0-D3(BJ)": 41.5, "r²SCAN-D4": 33.9, "LC-ωPBE-D3(BJ)": 37.9, "ωB97M-V in C-PCM": 51.8}, "energy_without_thermal_terms_by_ωB97M-V_kJ_per_mol": -29.7, "centre": "Si2", "centre's_charge": 1.95, "centre's_neighbours": [{"atoms": "Si2–O12", "group": "O(Si), which leaves", "length_ang": 1.663, "bond_order": 0.67, "charge": -1.02, "hydrogen_bonds_accepted": 0}, {"atoms": "Si2–F1", "group": "F", "length_ang": 1.634, "bond_order": 0.61, "charge": -0.59, "hydrogen_bonds_accepted": 0, "angle_from_the_leaving_atom": 121}, {"atoms": "Si2–O3", "group": "O(Si)", "length_ang": 1.668, "bond_order": 0.65, "charge": -1.01, "hydrogen_bonds_accepted": 0, "angle_from_the_leaving_atom": 119}, {"atoms": "Si2–O9", "group": "O(Si)", "length_ang": 1.734, "bond_order": 0.57, "charge": -1.03, "hydrogen_bonds_accepted": 0, "angle_from_the_leaving_atom": 94}, {"atoms": "Si2–F13", "group": "F", "length_ang": 1.77, "bond_order": 0.44, "charge": -0.6, "hydrogen_bonds_accepted": 1, "angle_from_the_leaving_atom": 87}]}, {"point": "saddle 2", "what": "Between the two ends of its descents, H29 moves from O16 to O12.", "unstable_mode_per_cm": "376i", "that_mode_mostly_changes": ["O16–H29", "O12–H29"], "free_energy_at_25_C_kJ_per_mol": {"ωB97M-V": 38.1, "PBE0-D3(BJ)": 40.7, "r²SCAN-D4": 32.9, "LC-ωPBE-D3(BJ)": 38.1, "ωB97M-V in C-PCM": 44.3}, "energy_without_thermal_terms_by_ωB97M-V_kJ_per_mol": -18.4, "note": "By ωB97M-V, with the thermal terms, it lies under a neighbouring minimum, and so is no barrier from that side.", "centre": "Si2", "centre's_charge": 1.97, "centre's_neighbours": [{"atoms": "Si2–O12", "group": "OH(Si), which leaves", "length_ang": 1.904, "bond_order": 0.4, "charge": -0.9, "hydrogen_bonds_accepted": 0}, {"atoms": "Si2–F1", "group": "F", "length_ang": 1.624, "bond_order": 0.62, "charge": -0.58, "hydrogen_bonds_accepted": 0, "angle_from_the_leaving_atom": 85}, {"atoms": "Si2–O3", "group": "O(Si)", "length_ang": 1.656, "bond_order": 0.67, "charge": -1.01, "hydrogen_bonds_accepted": 1, "angle_from_the_leaving_atom": 89}, {"atoms": "Si2–O9", "group": "O(Si)", "length_ang": 1.645, "bond_order": 0.68, "charge": -1.01, "hydrogen_bonds_accepted": 0, "angle_from_the_leaving_atom": 87}, {"atoms": "Si2–F13", "group": "F", "length_ang": 1.671, "bond_order": 0.55, "charge": -0.62, "hydrogen_bonds_accepted": 0, "angle_from_the_leaving_atom": 176}], "other_changing_bonds": [{"atoms": "O12–H29", "length_ang": 1.158, "bond_order": 0.46}, {"atoms": "O16–H29", "length_ang": 1.265, "bond_order": 0.37}]}, {"point": "intermediate 2", "what": "an adduct", "molecules": "Si₅H₈O₆F₂ + 3 H₂O", "free_energy_at_25_C_kJ_per_mol": {"ωB97M-V": 38.2, "PBE0-D3(BJ)": 43.4, "r²SCAN-D4": 37.0, "LC-ωPBE-D3(BJ)": 40.3, "ωB97M-V in C-PCM": 42.3}, "energy_without_thermal_terms_by_ωB97M-V_kJ_per_mol": -20.9, "centre": "Si2", "centre's_charge": 1.98, "centre's_neighbours": [{"atoms": "Si2–O12", "group": "OH(Si), which leaves", "length_ang": 1.975, "bond_order": 0.35, "charge": -0.86, "hydrogen_bonds_accepted": 0}, {"atoms": "Si2–F1", "group": "F", "length_ang": 1.617, "bond_order": 0.63, "charge": -0.58, "hydrogen_bonds_accepted": 0, "angle_from_the_leaving_atom": 84}, {"atoms": "Si2–O3", "group": "O(Si)", "length_ang": 1.647, "bond_order": 0.68, "charge": -1.01, "hydrogen_bonds_accepted": 1, "angle_from_the_leaving_atom": 88}, {"atoms": "Si2–O9", "group": "O(Si)", "length_ang": 1.637, "bond_order": 0.69, "charge": -1.01, "hydrogen_bonds_accepted": 0, "angle_from_the_leaving_atom": 85}, {"atoms": "Si2–F13", "group": "F", "length_ang": 1.66, "bond_order": 0.56, "charge": -0.62, "hydrogen_bonds_accepted": 0, "angle_from_the_leaving_atom": 176}]}, {"point": "saddle 3", "what": "Between the two ends of its descents, Si2–O12 breaks.", "unstable_mode_per_cm": "104i", "that_mode_mostly_changes": ["Si2–O12"], "free_energy_at_25_C_kJ_per_mol": {"ωB97M-V": 39.0, "PBE0-D3(BJ)": 45.9, "r²SCAN-D4": 39.8, "LC-ωPBE-D3(BJ)": 43.7, "ωB97M-V in C-PCM": 42.0}, "energy_without_thermal_terms_by_ωB97M-V_kJ_per_mol": -20.9, "centre": "Si2", "centre's_charge": 2.0, "centre's_neighbours": [{"atoms": "Si2–O12", "group": "OH(Si), which leaves", "length_ang": 2.163, "bond_order": 0.25, "charge": -0.87, "hydrogen_bonds_accepted": 0}, {"atoms": "Si2–F1", "group": "F", "length_ang": 1.604, "bond_order": 0.64, "charge": -0.57, "hydrogen_bonds_accepted": 0, "angle_from_the_leaving_atom": 81}, {"atoms": "Si2–O3", "group": "O(Si)", "length_ang": 1.632, "bond_order": 0.71, "charge": -1.0, "hydrogen_bonds_accepted": 1, "angle_from_the_leaving_atom": 85}, {"atoms": "Si2–O9", "group": "O(Si)", "length_ang": 1.623, "bond_order": 0.71, "charge": -1.01, "hydrogen_bonds_accepted": 0, "angle_from_the_leaving_atom": 83}, {"atoms": "Si2–F13", "group": "F", "length_ang": 1.641, "bond_order": 0.58, "charge": -0.61, "hydrogen_bonds_accepted": 0, "angle_from_the_leaving_atom": 176}]}, {"point": "the products' complex", "molecules": "Si₅H₈O₆F₂ + 3 H₂O", "free_energy_at_25_C_kJ_per_mol": {"ωB97M-V": 11.3, "PBE0-D3(BJ)": 14.0, "r²SCAN-D4": 7.8, "LC-ωPBE-D3(BJ)": 15.6, "ωB97M-V in C-PCM": 16.6}, "energy_without_thermal_terms_by_ωB97M-V_kJ_per_mol": -44.7, "centre": "Si2", "centre's_charge": 2.07, "centre's_neighbours": [{"atoms": "Si2–O12", "group": "OH(Si), which leaves", "length_ang": 3.477, "bond_order": 0, "charge": -0.9, "hydrogen_bonds_accepted": 1}, {"atoms": "Si2–F1", "group": "F", "length_ang": 1.596, "bond_order": 0.65, "charge": -0.57, "hydrogen_bonds_accepted": 0}, {"atoms": "Si2–O3", "group": "O(Si)", "length_ang": 1.592, "bond_order": 0.77, "charge": -1.01, "hydrogen_bonds_accepted": 0}, {"atoms": "Si2–O9", "group": "O(Si)", "length_ang": 1.593, "bond_order": 0.77, "charge": -1.01, "hydrogen_bonds_accepted": 0}, {"atoms": "Si2–F13", "group": "F", "length_ang": 1.592, "bond_order": 0.65, "charge": -0.57, "hydrogen_bonds_accepted": 0}]}], "barrier": {"at_25_C_kJ_per_mol": {"ωB97M-V": 55.7, "PBE0-D3(BJ)": 60.4, "r²SCAN-D4": 53.1, "LC-ωPBE-D3(BJ)": 57.5, "ωB97M-V in C-PCM": 63.7}, "range_over_the_methods_kJ_per_mol": 10.6, "that_range_as_percent_of_ωB97M-V's_barrier": 19, "by_ωB97M-V_it_runs": "from the separate reactants to saddle 1", "its_parts_by_ωB97M-V_kJ_per_mol": {"energy_in_a_vacuum": 33.1, "the_continuum": -34.4, "zero_point_energy": 2.5, "thermal_enthalpy": 0.0, "minus_T_times_entropy": 54.5}, "the_same_rise_by_the_structures'_B3LYP-D4_kJ_per_mol": 58.9}, "rates": [{"celsius": 25, "barrier_by_ωB97M-V_kJ_per_mol": 55.7, "log10_of_the_rate_per_second_with_1_mol_per_L_of_etchant": {"ωB97M-V": 3.0, "PBE0-D3(BJ)": 2.2, "r²SCAN-D4": 3.5, "LC-ωPBE-D3(BJ)": 2.7, "ωB97M-V in C-PCM": 1.6}, "log10_of_the_dilute_rate_constant_from_the_separate_reactants_by_ωB97M-V_L_per_mol_s": 3.0}, {"celsius": 80, "barrier_by_ωB97M-V_kJ_per_mol": 66.1, "log10_of_the_rate_per_second_with_1_mol_per_L_of_etchant": {"ωB97M-V": 3.1, "PBE0-D3(BJ)": 2.4, "r²SCAN-D4": 3.5, "LC-ωPBE-D3(BJ)": 2.8, "ωB97M-V in C-PCM": 1.9}}], "net_reaction": {"about": "That bond's reaction with the neutral reagent, between separate molecules in the continuum with no explicit water, each at 1 mol/L but for water, which is pure. Against eight measured equilibria, ωB97M-V's net reactions are 28 kJ/mol (109%) too favourable for the four in which HF replaces a borate's OH, and 6 (47%) off on average for the rest. Against the NBS tables (Wagman et al., J. Phys. Chem. Ref. Data 11, Suppl. 2, 1982), ωB97M-V in SMD hydrates a lone HF 14 kJ/mol (43%) too weakly, and a water 4 kJ/mol (16%) too strongly, which by itself makes the side with HF too high.", "smiles": "F + F[Si]12O[SiH2]O[SiH](O[SiH2]O1)O[SiH2]O2 >> O[SiH2]O[SiH]1O[SiH2]O[Si](F)(F)O[SiH2]O1", "free_energy_at_25_C_kJ_per_mol": {"ωB97M-V": -11.8, "PBE0-D3(BJ)": -8.2, "r²SCAN-D4": -17.0, "LC-ωPBE-D3(BJ)": -6.3, "CCSD(T)": -9.9, "ωB97M-V in C-PCM": -9.5}, "energy_without_thermal_terms_by_ωB97M-V_kJ_per_mol": -49.1}, "other_saddles_or_held_points": {"about": "These are the structures' own B3LYP-D4 energies, with no thermal terms, above the reactants' complex. None is on the paths above.", "list": [{"between": ["the products' complex", "intermediate 1"], "is_a_saddle": true, "energy_kJ_per_mol": 16.0, "changing_bonds_ang": ["Si–O 1.91", "O–H 1.17", "O–H 1.24"]}, {"between": ["an adduct", "an adduct"], "is_a_saddle": true, "energy_kJ_per_mol": 24.3, "changing_bonds_ang": ["O–H 1.23", "O–H 1.20"]}, {"between": ["the products' complex", "an adduct"], "is_a_saddle": true, "energy_kJ_per_mol": 28.8, "changing_bonds_ang": ["Si–O 3.15"]}, {"between": ["the reactants' complex", "an adduct"], "is_a_saddle": true, "energy_kJ_per_mol": 45.5, "changing_bonds_ang": ["Si–F 2.26", "Si–O 1.90", "F–H 1.06", "O–H 1.32"]}, {"between": ["an adduct", "an adduct"], "is_a_saddle": true, "energy_kJ_per_mol": 45.7, "changing_bonds_ang": ["Si–F 2.26", "F–H 1.06", "O–H 1.32"]}]}, "starts_in_the_search": 9950, "series": ["SiF with three bridges to a siloxane cage, in which what changes is the cage", "SiF–O at a bridgehead of the cage Si(OSiH₂O)₃SiH with each etchant"], "structures_ang": {"the separate cluster": ["F 0.180 -1.635 -3.010", "Si 0.095 -0.876 -1.614", "O -0.776 -1.783 -0.601", "Si -1.382 -1.867 0.934", "O -0.910 -0.519 1.744", "Si -0.111 0.903 1.669", "O -0.776 1.813 0.486", "Si -1.095 1.950 -1.119", "O -0.617 0.552 -1.860", "O 1.448 0.605 1.283", "Si 2.484 -0.072 0.204", "O 1.596 -0.675 -1.053", "H -2.853 -1.900 0.855", "H -0.818 -3.055 1.596", "H -0.193 1.598 2.949", "H -0.314 3.067 -1.678", "H -2.546 2.111 -1.314", "H 3.388 0.967 -0.318", "H 3.201 -1.185 0.848"], "the reactants' complex": ["F 2.784 -0.064 -0.342", "Si 1.269 -0.451 -0.630", "O 1.240 -1.621 -1.742", "Si 0.271 -2.531 -2.724", "O -1.291 -2.165 -2.370", "Si -2.289 -1.282 -1.423", "O -1.905 -1.569 0.137", "Si -0.761 -1.718 1.299", "O 0.632 -0.986 0.763", "O -2.046 0.301 -1.742", "Si -0.874 1.447 -1.867", "O 0.499 0.858 -1.165", "F 2.276 3.416 0.200", "O 1.067 2.386 2.035", "O 2.233 0.095 2.997", "O -1.499 1.609 1.456", "H 0.547 -2.175 -4.125", "H 0.520 -3.953 -2.434", "H -3.681 -1.638 -1.678", "H -1.196 -1.045 2.531", "H -0.469 -3.147 1.507", "H -0.593 1.688 -3.294", "H -1.292 2.668 -1.165", "H 1.764 2.963 0.946", "H 0.149 2.099 1.804", "H 1.523 1.583 2.389", "H 1.890 -0.509 2.315", "H 3.198 0.052 2.906", "H -1.944 1.325 2.270", "H -2.020 2.366 1.146"], "saddle 1": ["F 0.150 -3.325 0.947", "Si 0.249 -1.729 0.932", "O -0.866 -0.938 1.817", "Si -1.607 0.516 1.948", "O -0.569 1.662 1.345", "Si 1.059 1.920 1.412", "O 1.666 1.033 2.637", "Si 2.101 -0.508 3.051", "O 1.606 -1.535 1.878", "O 1.692 1.412 -0.002", "Si 1.795 0.091 -0.982", "O 0.723 -1.040 -0.463", "F -1.580 -2.119 -0.353", "O -1.990 -0.566 -2.067", "O -1.451 1.951 -1.410", "O -0.381 -1.206 -4.082", "H -1.860 0.765 3.378", "H -2.832 0.570 1.134", "H 1.336 3.340 1.607", "H 1.450 -0.818 4.338", "H 3.571 -0.583 3.143", "H 3.170 -0.439 -0.907", "H 1.422 0.482 -2.351", "H -1.772 -1.317 -1.209", "H -1.785 0.374 -1.786", "H -1.386 -0.780 -2.838", "H -2.229 2.518 -1.530", "H -1.213 2.041 -0.468", "H -0.820 -1.200 -4.948", "H 0.351 -0.574 -4.170"], "intermediate 1": ["F 0.293 -3.377 1.019", "Si 0.127 -1.767 0.798", "O -0.832 -0.898 1.850", "Si -1.577 0.542 1.966", "O -0.575 1.688 1.288", "Si 1.057 1.933 1.371", "O 1.642 1.060 2.617", "Si 1.997 -0.530 2.955", "O 1.575 -1.468 1.704", "O 1.708 1.418 -0.032", "Si 1.869 0.059 -0.956", "O 0.706 -1.020 -0.571", "F -1.320 -2.167 -0.140", "O -2.003 -0.582 -2.042", "O -1.507 1.851 -1.421", "O -0.461 -1.148 -4.011", "H -1.788 0.846 3.393", "H -2.833 0.587 1.195", "H 1.337 3.355 1.556", "H 1.270 -0.869 4.197", "H 3.457 -0.631 3.157", "H 3.221 -0.493 -0.739", "H 1.670 0.448 -2.366", "H -1.740 -1.193 -1.289", "H -1.815 0.391 -1.758", "H -1.393 -0.796 -2.839", "H -2.293 2.413 -1.508", "H -1.221 1.945 -0.489", "H -0.884 -1.034 -4.878", "H 0.313 -0.561 -4.027"], "saddle 2": ["F -0.989 2.150 0.620", "Si -1.127 0.551 0.379", "O -0.043 -0.460 1.118", "Si 0.997 -1.658 0.673", "O 0.309 -2.580 -0.498", "Si -0.470 -2.586 -1.933", "O -2.084 -2.543 -1.659", "Si -3.095 -1.365 -1.094", "O -2.146 -0.072 -0.754", "O -0.036 -1.245 -2.762", "Si 0.011 0.393 -2.638", "O 0.125 0.820 -1.030", "F -2.231 0.436 1.629", "O 0.590 0.823 3.608", "O 1.992 2.695 2.190", "O 2.132 1.972 -0.315", "H 1.221 -2.504 1.857", "H 2.251 -1.077 0.158", "H -0.131 -3.786 -2.691", "H -3.777 -1.869 0.113", "H -4.038 -0.980 -2.157", "H -1.195 0.970 -3.252", "H 1.251 0.874 -3.274", "H 1.131 0.282 4.204", "H 1.492 2.037 2.738", "H 0.320 0.219 2.889", "H 2.885 1.361 -0.375", "H 1.503 3.528 2.283", "H 1.086 1.367 -0.688", "H 2.068 2.247 0.660"], "intermediate 2": ["F -0.995 2.136 0.611", "Si -1.150 0.539 0.411", "O -0.034 -0.449 1.113", "Si 1.000 -1.655 0.667", "O 0.298 -2.578 -0.494", "Si -0.477 -2.595 -1.931", "O -2.091 -2.540 -1.663", "Si -3.100 -1.361 -1.102", "O -2.141 -0.077 -0.737", "O -0.034 -1.261 -2.769", "Si 0.011 0.376 -2.677", "O 0.131 0.818 -1.066", "F -2.236 0.426 1.662", "O 0.583 0.812 3.639", "O 1.993 2.711 2.240", "O 2.187 2.012 -0.327", "H 1.229 -2.493 1.855", "H 2.250 -1.075 0.140", "H -0.141 -3.802 -2.679", "H -3.801 -1.863 0.094", "H -4.022 -0.954 -2.175", "H -1.209 0.943 -3.269", "H 1.243 0.858 -3.324", "H 1.121 0.273 4.239", "H 1.492 2.046 2.775", "H 0.322 0.207 2.919", "H 2.948 1.412 -0.377", "H 1.499 3.539 2.339", "H 1.014 1.326 -0.756", "H 2.109 2.269 0.639"], "saddle 3": ["F -1.014 2.093 0.611", "Si -1.213 0.504 0.510", "O -0.046 -0.452 1.132", "Si 0.995 -1.644 0.651", "O 0.286 -2.555 -0.511", "Si -0.486 -2.590 -1.950", "O -2.099 -2.515 -1.681", "Si -3.118 -1.351 -1.113", "O -2.169 -0.084 -0.663", "O -0.033 -1.280 -2.816", "Si 0.039 0.360 -2.721", "O 0.177 0.789 -1.123", "F -2.258 0.411 1.771", "O 0.611 0.815 3.679", "O 1.959 2.749 2.258", "O 2.248 2.023 -0.318", "H 1.237 -2.495 1.827", "H 2.234 -1.043 0.129", "H -0.164 -3.817 -2.671", "H -3.859 -1.886 0.043", "H -4.000 -0.892 -2.198", "H -1.197 0.924 -3.290", "H 1.252 0.824 -3.419", "H 1.172 0.306 4.284", "H 1.479 2.072 2.795", "H 0.362 0.188 2.976", "H 3.020 1.436 -0.343", "H 1.416 3.550 2.319", "H 1.028 1.286 -0.810", "H 2.140 2.277 0.641"], "the products' complex": ["F -1.575 3.564 0.616", "Si -1.017 2.092 0.352", "O 0.055 2.157 -0.824", "Si 1.522 2.012 -1.556", "O 2.635 1.557 -0.450", "Si 3.040 0.530 0.752", "O 2.098 0.847 2.046", "Si 0.618 0.801 2.738", "O -0.480 1.498 1.728", "O 2.801 -1.008 0.266", "Si 1.557 -2.006 -0.158", "O 0.178 -1.120 -0.231", "F -2.295 1.275 -0.129", "O -3.513 -1.517 -1.258", "O -1.164 -0.827 -2.455", "O -2.154 -1.758 1.127", "H 1.404 0.985 -2.606", "H 1.903 3.332 -2.083", "H 4.443 0.726 1.107", "H 0.660 1.598 3.975", "H 0.211 -0.596 2.967", "H 1.421 -3.022 0.904", "H 1.867 -2.606 -1.472", "H -1.278 -1.501 0.758", "H -3.856 -2.387 -1.512", "H -2.071 -1.055 -2.123", "H -0.289 -0.969 -1.113", "H -1.222 0.092 -2.757", "H -2.380 -1.050 1.749", "H -3.118 -1.644 -0.359"]}, "run_times": ["search by a learned potential (OrbMol-v2) plus a model of solvation (30 atoms): 927 s on 32 vCPUs (AMD EPYC).", "convergence of saddles, with the descents to their ends, by B3LYP-D4 in C-PCM water, in PySCF, 8 runs (30 atoms): 765 to 2,282 s each on 16 vCPUs (AMD EPYC, Intel Xeon).", "relaxation of the lowest candidates by B3LYP-D4 in C-PCM water, in PySCF, 5 runs (30 atoms): 79 to 812 s each on 16 vCPUs (AMD EPYC).", "vibrations by B3LYP-D4 in C-PCM water, in PySCF, 7 runs (30 atoms): 1,105 to 1,511 s each on 32 vCPUs (AMD EPYC, Intel Xeon).", "def2-TZVPD single points in PySCF, in four functionals in SMD water, and in ωB97M-V also in C-PCM and a vacuum, 10 runs (30 atoms): 741 to 1,232 s each on 8 vCPUs (AMD EPYC, Intel Xeon).", "search by a learned potential (OrbMol-v2) plus a model of solvation, 3 runs (11 to 21 atoms): 26 to 238 s each on 16 vCPUs (AMD EPYC).", "relaxation of the lowest candidates by B3LYP-D4 in C-PCM water, in PySCF, 2 runs (19 to 21 atoms): 70 to 513 s each on 8 vCPUs (AMD EPYC).", "vibrations by B3LYP-D4 in C-PCM water, in PySCF, 2 runs (19 to 21 atoms): 524 to 912 s each on 16 vCPUs (AMD EPYC, Intel Xeon).", "relaxation of the lowest candidates by B3LYP-D4 in C-PCM water, in PySCF, 2 runs (2 to 11 atoms): 12 to 117 s each on 4 vCPUs (AMD EPYC).", "vibrations by B3LYP-D4 in C-PCM water, in PySCF, 2 runs (2 to 11 atoms): 7 to 113 s each on 4 vCPUs (AMD EPYC).", "search by a learned potential (OrbMol-v2) plus a model of solvation (2 atoms): 11 s on 4 vCPUs (AMD EPYC).", "def2-TZVPD single points in PySCF, in four functionals in SMD water, and in ωB97M-V also in C-PCM and a vacuum, 4 runs (2 to 21 atoms): 11 to 846 s each on 4 vCPUs (AMD EPYC)."]}